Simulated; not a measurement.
{"material": "amorphous SiO₂/largely crystalline HfO₂ with an oxide layer of 50% Gd and 50% P", "family": "dipole layers between amorphous silica and largely crystalline hafnia", "design": {"dopant": "P", "codopant": "Gd", "share": 50}, "added_cations_1e14_per_cm2": {"Gd": 3.63, "P": 3.63}, "method": "Learned potentials made this structure. NEP89 quenched the two films, and PET-MAD relaxed them, and then, with every mass set to 25 u, melted the middle of the stack at 5000 K, held it at 3200 K for 4.5 ps, cooled it to 1400 K in 9 ps and then to 100 K, and relaxed it. r²SCAN in VASP at 420 eV (PAW, Γ point, dipole correction) then relaxed it for up to 12 steps, towards 0.12 eV/Å. Atoms tagged 0 stayed where the potentials put them, and those tagged 2 moved as one body. A threshold shift is the vacuum step of a blank, which is the same stack with a layer of HfO₂, less this stack's. The learned potential is poor for open 4f shells, so it melted Y in place of Gd, and only the DFT relaxation tells the two apart. There Gd is trivalent, with its 4f electrons held in the core, so their levels are left out of the gap. In trials with P alone, no chain of bonds joined the silica to the hafnia in 3 of 16 cells. The shift of such a cell is that of two separate faces with the oxide between them, and not of a bonded gate stack. Our DFT code has no PAW file of Eu, Gd or Yb with 4f in the core, so VASP calculated these cells. The undoped ones are our DFT code's.", "check_against_measurements": "This method missed its check: for six elements, differences between mean shifts were 0.32 V off, where 0.25 was allowed and predicting no change gives 0.44. That supports a large change's direction, and not its size. The other quantities are unchecked. Measured with Gd alone, in other stacks: about −0.35 V from a cap of unknown dose, though +0.11 V without the gate's silicon overlayer (Caraveo-Frescas et al., Applied Physics Letters, 2012). No measured shift was compared for P.", "limits": "There is no silicon channel, gate metal or fixed charge, and the layer was put at the interface by hand. The potentials have no explicit long-range electrostatics. PET-MAD's energies favour large dipoles more than r²SCAN's do, so it probably exaggerates differences between layers. The slab's free faces can set its gap. The melt's height is fixed by an assumed volume for each oxide, which the added thickness mostly repeats.", "note": "This is one small glass. Its step scatters from glass to glass by 0.6 to 1.2 V, depending on the layer, so only the mean of many is a prediction. A state's shares are of its weight inside VASP's PAW spheres, and another division would give other shares.", "zero_of_the_shifts": "The blank only adds HfO₂ to HfO₂, which should shift nothing, yet its vacuum step lies 0.26 ± 0.05 V from that of the stack with no layer, for an unknown cause. So the zero of these shifts is unsure by about that much, and those from the blank were mostly more negative than the measured ones.", "threshold_shift_of_all_cells_V": {"mean": -0.364, "standard_error": 0.089, "cells": 127, "mean_from_the_stack_with_no_layer": -0.092}, "r2SCAN": {"vacuum_step_hafnia_less_silica_eV": -2.179, "slab_gap_eV": 3.971, "highest_filled_state_shares": {"O": 0.96, "Si": 0.0, "Hf": 0.0, "P": 0.0, "Gd": 0.04}, "lowest_empty_state_shares": {"O": 0.14, "Si": 0.0, "Hf": 0.86, "P": 0.0, "Gd": 0.0}, "threshold_shift_V": 1.263, "largest_force_left_eV_per_angstrom": 0.254, "dopants": {"Gd": {"effective_coordination_number": 5.12, "oxygen_bond_angstrom": 2.293, "share_of_its_oxygens_on_Si": 0.28, "share_of_its_oxygens_on_Hf": 0.56}, "P": {"effective_coordination_number": 3.97, "oxygen_bond_angstrom": 1.535, "share_of_its_oxygens_on_Si": 0.19, "share_of_its_oxygens_on_Hf": 0.5}}, "Si_O_Si_bridges": 42, "oxygens_on_one_Si": 12, "O_O_bonds": 0}, "structure_from_the_learned_potentials": {"cell_angstrom": [10.5, 10.5, 30.0], "elements": "O O O O O O O O O O Si O O Si O Si O Si Si Si O O Si O Si Si O O O O O O O O O Si Si Si Si O O O O Si Si Si Si O O O O O O Si O Si Si Si O Si Si O O O Si O O O O O O O O O Hf O O Hf O O O O Hf Hf O Hf Hf O O O O O O O Hf Hf Hf O O O Hf O O O O Hf O O O O O Hf Hf O O O O Hf O O O Hf Hf O O Hf Hf O O O Hf O Hf O O Hf Hf O Hf O Hf O O O O P O O P O O O Gd O Gd O O O O Gd P O Gd P O O O O", "tags": "111111010110011001101100110001111110100000001100101011010100010101000000212212122222111121121111122112211112221212222211212122112222211111212211111111111111111111111111", "positions_angstrom": [[1.105, 7.156, 11.102], [9.968, 8.913, 12.283], [3.277, 1.617, 10.976], [1.124, 0.392, 10.176], [8.94, 6.836, 10.99], [10.04, 4.544, 10.975], [4.453, 9.65, 6.856], [1.078, 8.02, 16.407], [8.537, 1.467, 6.408], [4.499, 8.539, 14.337], [2.456, 6.31, 11.494], [7.376, 3.233, 5.095], [0.946, 4.693, 7.097], [0.604, 3.994, 12.072], [5.465, 0.074, 10.595], [6.876, 3.673, 9.018], [5.668, 2.308, 6.62], [4.341, 0.575, 11.687], [1.771, 1.882, 10.352], [7.638, 4.477, 6.136], [7.567, 4.686, 10.079], [6.958, 2.121, 9.541], [7.037, 1.801, 5.88], [3.736, 7.984, 8.915], [9.76, 5.311, 14.205], [10.222, 10.256, 9.624], [4.227, 7.091, 6.509], [0.634, 2.072, 6.688], [2.06, 8.692, 6.99], [7.827, 10.29, 15.622], [1.952, 4.893, 12.081], [3.532, 5.98, 10.336], [7.049, 2.959, 14.345], [8.888, 10.189, 10.547], [9.855, 5.584, 15.788], [10.15, 5.696, 7.12], [8.328, 8.751, 15.543], [1.544, 3.213, 7.426], [5.978, 0.838, 9.267], [6.539, 0.26, 5.503], [0.088, 8.867, 8.822], [5.784, 6.479, 8.485], [7.687, 3.846, 7.634], [4.573, 2.698, 7.746], [3.194, 8.687, 13.38], [4.741, 6.952, 9.707], [0.469, 8.68, 7.24], [9.09, 5.178, 5.995], [5.597, 7.365, 10.982], [5.279, 3.87, 8.66], [3.436, 9.83, 12.27], [10.352, 9.984, 6.464], [0.963, 2.516, 11.603], [8.651, 9.91, 12.134], [9.738, 0.863, 8.595], [10.202, 7.376, 11.898], [5.798, 6.813, 6.878], [9.012, 5.449, 10.121], [4.536, 1.378, 8.702], [9.944, 0.983, 6.994], [3.575, 8.362, 7.326], [3.15, 7.215, 12.68], [6.461, 5.6, 6.049], [7.152, 7.809, 15.045], [6.073, 9.755, 6.719], [10.497, 4.0, 13.593], [9.519, 5.755, 8.614], [6.605, 8.215, 6.568], [3.15, 3.108, 7.085], [6.627, 10.364, 8.135], [1.504, 2.949, 9.014], [10.481, 7.232, 6.723], [4.733, 1.382, 23.088], [6.007, 2.053, 17.644], [1.231, 8.103, 24.477], [1.228, 9.357, 22.894], [9.701, 8.526, 19.817], [6.48, 5.519, 23.377], [3.348, 9.436, 17.583], [1.233, 6.632, 23.09], [6.479, 4.144, 24.847], [8.227, 9.359, 22.895], [9.981, 5.52, 23.377], [4.733, 2.852, 24.479], [3.627, 6.885, 16.867], [1.23, 5.587, 20.335], [8.291, 4.32, 20.729], [0.614, 6.37, 18.406], [8.23, 6.635, 23.087], [5.046, 4.904, 18.949], [3.032, 5.074, 21.145], [1.234, 4.106, 22.897], [8.19, 5.551, 19.039], [7.986, 0.23, 19.137], [6.89, 0.965, 14.043], [0.965, 9.26, 20.728], [3.034, 0.591, 19.002], [2.983, 1.704, 24.905], [2.98, 4.145, 24.856], [4.306, 2.151, 20.024], [2.348, 7.8, 18.028], [9.976, 1.706, 24.905], [2.983, 6.956, 24.905], [6.443, 5.367, 21.217], [4.997, 10.3, 19.164], [6.158, 6.593, 19.422], [9.668, 2.856, 20.336], [6.48, 9.396, 24.853], [8.231, 1.387, 23.079], [4.731, 6.634, 23.086], [2.987, 10.092, 20.978], [9.978, 0.269, 23.378], [4.74, 3.962, 20.701], [6.48, 6.953, 24.904], [9.981, 6.955, 24.903], [4.737, 9.358, 22.892], [4.728, 4.107, 22.896], [2.98, 0.27, 23.377], [1.841, 7.514, 20.205], [6.764, 8.136, 20.616], [1.23, 1.382, 23.094], [4.889, 9.136, 20.797], [4.732, 8.103, 24.477], [9.972, 0.034, 21.331], [2.981, 9.396, 24.846], [8.231, 2.853, 24.473], [6.299, 1.343, 19.503], [10.336, 1.951, 18.121], [8.231, 4.111, 22.891], [6.485, 1.702, 24.902], [8.23, 8.104, 24.478], [9.979, 4.147, 24.849], [6.483, 0.267, 23.377], [3.532, 1.599, 17.356], [4.399, 7.583, 19.692], [9.369, 6.376, 17.547], [8.27, 9.52, 20.749], [6.213, 7.107, 17.544], [1.231, 2.855, 24.482], [8.153, 5.143, 13.823], [2.982, 5.517, 23.382], [9.976, 9.397, 24.85], [6.763, 2.994, 20.51], [4.636, 3.226, 15.907], [10.276, 6.529, 13.284], [0.717, 9.064, 15.343], [6.434, 0.13, 21.278], [5.753, 5.262, 14.244], [7.004, 4.469, 14.673], [1.279, 9.86, 18.833], [7.209, 4.704, 16.163], [9.967, 5.49, 21.25], [9.798, 10.354, 17.856], [1.775, 9.004, 14.196], [6.123, 7.403, 13.051], [9.816, 8.648, 14.776], [5.285, 1.113, 12.893], [8.839, 8.286, 17.073], [8.559, 0.811, 12.962], [5.105, 8.754, 16.472], [4.847, 1.905, 16.608], [5.261, 0.721, 15.697], [5.066, 5.236, 16.704], [0.382, 2.585, 19.393], [7.3, 9.209, 12.693], [1.492, 1.704, 19.978], [0.556, 10.422, 15.964], [1.036, 3.963, 19.141]]}, "structure_after_r2SCAN": {"cell_angstrom": [10.5, 10.5, 30.0], "elements": "O O O O O O O O O O Si O O Si O Si O Si Si Si O O Si O Si Si O O O O O O O O O Si Si Si Si O O O O Si Si Si Si O O O O O O Si O Si Si Si O Si Si O O O Si O O O O O O O O O Hf O O Hf O O O O Hf Hf O Hf Hf O O O O O O O Hf Hf Hf O O O Hf O O O O Hf O O O O O Hf Hf O O O O Hf O O O Hf Hf O O Hf Hf O O O Hf O Hf O O Hf Hf O Hf O Hf O O O O P O O P O O O Gd O Gd O O O O Gd P O Gd P O O O O", "tags": "111111010110011001101100110001111110100000001100101011010100010101000000212212122222111121121111122112211112221212222211212122112222211111212211111111111111111111111111", "positions_angstrom": [[1.112, 7.095, 11.022], [10.009, 8.898, 12.234], [3.281, 1.615, 10.959], [1.148, 0.377, 10.151], [8.924, 6.81, 11.024], [10.048, 4.531, 10.989], [4.453, 9.65, 6.856], [1.143, 8.168, 16.446], [8.537, 1.467, 6.408], [4.72, 8.455, 14.134], [2.471, 6.254, 11.422], [7.376, 3.233, 5.095], [0.946, 4.693, 7.097], [0.63, 3.958, 12.062], [5.465, 0.038, 10.563], [6.876, 3.673, 9.018], [5.668, 2.308, 6.62], [4.345, 0.562, 11.641], [1.777, 1.874, 10.337], [7.638, 4.477, 6.136], [7.573, 4.678, 10.088], [6.954, 2.122, 9.552], [7.037, 1.801, 5.88], [3.736, 7.984, 8.915], [9.841, 5.325, 14.186], [10.244, 10.257, 9.606], [4.227, 7.091, 6.509], [0.634, 2.072, 6.688], [2.06, 8.692, 6.99], [7.797, 10.21, 15.486], [1.987, 4.838, 12.011], [3.558, 5.938, 10.274], [7.13, 2.896, 14.095], [8.911, 10.192, 10.523], [9.936, 5.662, 15.763], [10.15, 5.696, 7.12], [8.485, 8.737, 15.432], [1.544, 3.213, 7.426], [5.978, 0.838, 9.267], [6.539, 0.26, 5.503], [0.088, 8.867, 8.822], [5.784, 6.479, 8.485], [7.687, 3.846, 7.634], [4.573, 2.698, 7.746], [3.344, 8.607, 13.271], [4.737, 6.944, 9.676], [0.469, 8.68, 7.24], [9.09, 5.178, 5.995], [5.597, 7.404, 10.928], [5.279, 3.87, 8.66], [3.462, 9.802, 12.208], [10.352, 9.984, 6.464], [0.952, 2.474, 11.593], [8.752, 9.968, 12.111], [9.738, 0.863, 8.595], [10.244, 7.357, 11.861], [5.798, 6.813, 6.878], [9.022, 5.428, 10.122], [4.536, 1.378, 8.702], [9.944, 0.983, 6.994], [3.575, 8.362, 7.326], [3.154, 7.148, 12.607], [6.461, 5.6, 6.049], [7.469, 7.678, 14.842], [6.073, 9.755, 6.719], [10.601, 4.012, 13.609], [9.519, 5.755, 8.614], [6.605, 8.215, 6.568], [3.15, 3.108, 7.085], [6.627, 10.364, 8.135], [1.504, 2.949, 9.014], [10.481, 7.232, 6.723], [4.977, 1.404, 22.834], [6.136, 2.08, 17.41], [1.474, 8.125, 24.223], [1.472, 9.379, 22.64], [9.933, 8.538, 19.585], [6.723, 5.541, 23.123], [3.551, 9.515, 17.431], [1.477, 6.654, 22.836], [6.723, 4.166, 24.593], [8.47, 9.381, 22.64], [10.224, 5.542, 23.123], [4.976, 2.874, 24.225], [3.761, 6.994, 16.66], [1.496, 5.639, 20.194], [8.517, 4.394, 20.488], [0.968, 6.394, 18.294], [8.474, 6.656, 22.833], [5.235, 4.955, 18.74], [3.312, 5.14, 20.946], [1.477, 4.128, 22.643], [8.426, 5.685, 18.852], [8.214, 0.299, 18.919], [6.954, 0.876, 13.867], [1.189, 9.304, 20.531], [3.257, 0.669, 18.836], [3.226, 1.726, 24.651], [3.224, 4.167, 24.602], [4.549, 2.195, 19.819], [2.61, 7.875, 17.936], [10.219, 1.727, 24.65], [3.226, 6.977, 24.651], [6.676, 5.421, 20.979], [5.231, 10.359, 18.938], [6.355, 6.629, 19.157], [9.884, 2.94, 20.089], [6.724, 9.417, 24.598], [8.474, 1.409, 22.825], [4.974, 6.656, 22.832], [3.236, 10.151, 20.783], [10.222, 0.291, 23.124], [4.998, 4.002, 20.475], [6.723, 6.975, 24.65], [10.224, 6.977, 24.649], [4.98, 9.38, 22.638], [4.971, 4.129, 22.642], [3.224, 0.291, 23.123], [2.077, 7.58, 20.107], [6.972, 8.192, 20.322], [1.473, 1.404, 22.84], [5.126, 9.191, 20.548], [4.976, 8.125, 24.223], [10.177, 0.056, 21.093], [3.224, 9.418, 24.592], [8.474, 2.875, 24.219], [6.531, 1.402, 19.249], [10.621, 2.066, 17.903], [8.474, 4.133, 22.637], [6.729, 1.724, 24.648], [8.473, 8.126, 24.224], [10.222, 4.169, 24.594], [6.726, 0.289, 23.122], [3.667, 1.677, 17.196], [4.588, 7.66, 19.425], [9.696, 6.56, 17.499], [8.486, 9.556, 20.494], [6.358, 7.116, 17.301], [1.474, 2.877, 24.227], [8.265, 5.102, 13.728], [3.225, 5.539, 23.128], [10.219, 9.418, 24.596], [7.002, 3.063, 20.23], [4.729, 3.212, 15.652], [10.347, 6.55, 13.266], [0.903, 9.131, 15.26], [6.673, 0.173, 21.034], [5.87, 5.208, 14.048], [7.092, 4.37, 14.492], [1.529, 9.925, 18.68], [7.255, 4.552, 15.984], [10.197, 5.53, 21.027], [10.086, 10.446, 17.664], [1.98, 8.899, 14.189], [6.388, 7.301, 12.893], [9.996, 8.754, 14.714], [5.3, 1.117, 12.82], [8.964, 8.373, 16.984], [8.731, 0.857, 12.94], [5.304, 8.836, 16.267], [4.958, 1.93, 16.396], [5.329, 0.712, 15.526], [5.134, 5.25, 16.456], [0.633, 2.665, 19.2], [7.333, 9.38, 12.669], [1.691, 1.742, 19.807], [0.814, 10.543, 15.752], [1.333, 4.019, 19.015]]}, "run_times": ["melt and quench of 2 cells with the learned potential PET-MAD, 64 runs (168 atoms): 2,026 to 5,715 s each on 4 vCPUs (AMD EPYC, Intel Xeon).", "r²SCAN relaxation in VASP, 127 runs (168 atoms): 1,042 to 12,945 s each on 16 vCPUs (AMD EPYC, Intel Xeon).", "HSE06 single point in VASP, 4 runs (168 atoms): 2,112 to 3,821 s each on 16 vCPUs (AMD EPYC)."]}